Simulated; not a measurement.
{"formula": "BaPbCu2F8", "space_group": "I422", "property": "band gap", "method": {"name": "HSE06, without phonons or spin–orbit coupling, but for the values that name the coupling", "program": "dft", "known_error": "In our tests on 44 magnetic insulators of 3d metals, HSE06 missed the measured gap, mostly an edge of absorption, by 0.7 eV on average, and was usually too wide."}, "notes": ["Whether the gap is direct is judged in the zone of the magnetic cell, which is twice as large as the crystal's primitive cell and folds its bands.", "Excitations within a partly filled d shell can absorb light far below this gap.", "That is with the moments along c, and is only an estimate, since a magnet's band edges may be other states in the two methods.", "The remaining notes are on the crystal's structure and ground state.", "r²SCAN can choose the wrong magnetic order, or give one to a crystal that really has none."], "structure": {"cell": {"a": 5.857, "c": 10.842}, "sites": [["Ba", "2a", 0, 0, 0], ["Pb", "2b", 0, 0, 0.5], ["Cu", "4d", 0, 0.5, 0.25], ["F", "16k", 0.1555, 0.3285, 0.3711]], "relaxed_in": "r²SCAN", "starting_structure": "a calculated one, made by putting other elements into a structure from the Materials Project or the Crystallography Open Database and relaxing it with the learned potential PET-OMat"}, "values": {"band_gap_eV": 4.82, "gap_type": "indirect", "least_direct_gap_eV": 4.86, "band_gap_with_spin_orbit_eV": 4.77, "sizes_of_the_largest_moments_within_atomic_spheres_μB": {"Cu": 0.81}}, "ground_state": {"method": "r²SCAN", "program": "dft", "energy_above_hull_meV_per_atom": 14, "band_gap_eV": 2.34, "band_gap_with_spin_orbit_eV": 2.29, "magnetic_order": "antiferromagnetic"}, "notes_on_the_results": {"notes": ["The gap with spin–orbit coupling is HSE06's, less the 0.05 eV that the coupling takes from the gap in r²SCAN on this structure."]}, "run_times": {"this_property": ["HSE06 single point with band energies (24 atoms, 18 k-points, bands at 5 k-points, spin-polarised): 78 s on 16 vCPUs (Intel Xeon)."]}}